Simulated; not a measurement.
{"formula": "Zr6MoRh5", "space_group": "Cmmm", "property": "Bader charges", "method": {"name": "r²SCAN, with Bader's analysis of the density", "program": "our DFT code", "known_error": "In our tests on over 100 crystals, our DFT code's and VASP's mean charges of an element differed by 0.01 e in the median, and by about 0.3 e at most, in perchlorates, where our DFT code's match a calculation with all the electrons."}, "notes": ["Sites are numbered by element in the order of the structure's list, and are given only where an element's atoms differ by 0.05 e or more.", "A Bader charge is not an oxidation state: in a salt it's usually smaller, and in an alloy it also counts how the atoms share the space.", "Our own script averages the atoms' charges, and gives any maximum of the density on a bond between two like atoms of a non-metal or metalloid to those atoms.", "Electrons between the atoms, as in an electride, count as an atom's unless the density has a maximum there."], "values": {"mean_charges_e": {"Zr": 1.5, "Mo": -1.06, "Rh": -1.59}, "charges_of_unlike_sites_e": {"Zr1": 1.47, "Zr2": 1.52, "Rh1": -1.61, "Rh2": -1.63, "Rh3": -1.55}, "mean_basin_volumes_Å3": {"Zr": 13.7, "Mo": 21.3, "Rh": 21.9}}, "structure": {"cell": {"a": 4.631, "b": 13.894, "c": 6.614}, "sites": [["Zr", "4k", 0, 0, 0.2498], ["Zr", "8n", 0, 0.3338, 0.2509], ["Mo", "2b", 0.5, 0, 0], ["Rh", "2c", 0.5, 0, 0.5], ["Rh", "4i", 0, 0.1682, 0], ["Rh", "4j", 0, 0.1671, 0.5]], "relaxed_in": "r²SCAN", "starting_structure": "a calculated one from the Alexandria database"}, "ground_state": {"method": "r²SCAN", "program": "our DFT code", "energy_above_hull_meV_per_atom": 23, "magnetic_order": "none"}, "run_times": {"this_property": ["Our DFT code, r²SCAN single point with Bader charges (12 atoms, 432 k-points): 17 s on 16 vCPUs (AMD EPYC)."]}}